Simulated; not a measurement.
{"material": "amorphous Ta₈₇Ti₇Ga₆ oxide", "family": "optical oxide films and glasses", "design": {"base": "Ta", "second": "Ti", "second_percent": 7, "third": "Ga", "third_percent": 6, "fourth": null, "fourth_percent": 0}, "nominal_atomic_percent": {"Ga": 1.76, "O": 70.63, "Ta": 25.55, "Ti": 2.06}, "method": "One cell of this glass, which learned potentials quenched from the melt and DFT then relaxed. One cell's values scatter about the glass's. Springs kept the hot anions from pairing. So fast a quench leaves more disorder than a real glass has, and the composition may really crystallise or unmix. VASP then calculated the cells in r²SCAN+rVV10 at one k-point, without spin. A cell counts as relaxed if no force is over 0.15 eV/Å. A learned potential proposes how the ions follow a strain or a field, and directions in which it slides are pinned. That can leave one cell's modulus a fifth too high. The moduli are Voigt's averages, an upper bound. Neighbours are counted within 1.32 times the cation's usual distance to its three nearest anions, and their means are over the cations. The mean bond length averages each kind of bond's median. The formation energy is from the elements' crystals and molecules, whose runs had their own cutoff and k-meshes, with no correction. The electrons' responses are plain r²SCAN's. The spectrum is of independent electrons on a finer mesh, with the empty bands raised by HSE06's shift. Tauc's line is fitted where α is 30,000 to 200,000 per cm, and no gap is given where it ends well below the cells' lowest transitions. The index is at 633 nm, from ε∞ in a finite field, with that spectrum's dispersion.", "check_against_measurements": {"summary": "Against measurements on dense films and bulk glasses of oxides and oxynitrides, this method's mean error, and its root-mean-square error in a change, were: density 1% low and 5% (45 cases); Young's modulus 18% low and 21% (29 cases); index 1% high and 3% (34 cases); dielectric constant κ 3% low and 37% (76 cases); Tauc gap 13% low and 23% (31 cases, and 1 with no value). Over amorphous materials of all sorts, they were 1% high and 2% for 50 bond lengths, and 1% high and 13% for 53 coordination numbers. No formation energy or thermal conductivity was compared.", "properties": {"density": {"bar": "met", "least_change_taken_as_resolved": "12%"}, "Young's modulus": {"bar": "missed, with an error in a change of 21% (23% among films), against a bar of 11% and 64% for predicting no change", "least_change_taken_as_resolved": "26%"}, "refractive index": {"bar": "missed, with an error in a change of 4.1% among films, against a bar of 3.5% and 19% for predicting no change", "least_change_taken_as_resolved": "7%"}, "dielectric constant κ": {"bar": "missed, with an error in a change of 37% (45% among films), against a bar of 15% and 90% for predicting no change", "least_change_taken_as_resolved": "57%"}, "Tauc gap": {"bar": "missed, with an error in a change of 23%, against a bar of 9% and 39% for predicting no change", "least_change_taken_as_resolved": "26%"}, "mean bond length": {"bar": "missed, with an error in a change of 2.7% among films, against a bar of 2% and 22% for predicting no change", "least_change_taken_as_resolved": "4%"}, "mean coordination number": {"bar": "missed, with an error in a change of 13% (15% among films), against a bar of 10% and 69% for predicting no change", "least_change_taken_as_resolved": "17%"}}}, "atoms_in_the_cell": {"Ga": 1, "O": 68, "Ta": 25, "Ti": 2}, "density_g_per_cm3": 7.268, "youngs_modulus_gpa": 105.451, "mean_coordination": 5.679, "mean_bond_length_angstrom": 1.96, "formation_energy_ev_per_atom": -3.033, "bulk_modulus_gpa": 90.174, "shear_modulus_gpa": 40.399, "failures": [], "structure_from_the_learned_potential": {"cubic_cell_side_angstrom": 10.992, "positions_angstrom": {"Ga": [[6.173, 5.162, 4.717]], "O": [[3.727, 6.529, 1.541], [2.696, 8.807, 10.313], [1.217, 6.346, 0.328], [7.721, 6.729, 0.866], [2.79, 3.155, 6.036], [9.224, 10.672, 7.813], [0.494, 4.99, 8.614], [3.569, 9.58, 1.911], [3.651, 3.289, 3.702], [3.741, 5.112, 7.826], [0.914, 2.426, 7.608], [9.17, 5.802, 5.994], [4.782, 1.463, 6.952], [10.845, 4.388, 4.515], [9.288, 4.669, 2.139], [7.674, 8.886, 9.995], [6.247, 9.994, 7.805], [7.656, 9.964, 1.678], [6.115, 1.696, 4.297], [0.899, 10.372, 8.374], [1.237, 7.495, 8.603], [8.461, 7.237, 3.873], [9.592, 10.971, 10.835], [3.969, 7.06, 5.797], [1.523, 5.351, 6.178], [3.545, 3.684, 0.911], [0.99, 8.771, 1.504], [8.651, 2.848, 0.166], [6.297, 4.747, 1.102], [8.373, 8.369, 6.643], [10.292, 8.236, 10.457], [3.5, 10.572, 8.12], [6.581, 1.768, 9.048], [2.175, 8.634, 6.485], [7.828, 4.388, 4.272], [1.053, 2.147, 4.102], [6.28, 8.021, 2.813], [3.659, 0.617, 4.314], [2.59, 1.239, 1.602], [9.903, 5.424, 10.858], [6.418, 6.184, 6.183], [10.857, 6.488, 2.796], [6.479, 7.056, 8.394], [5.318, 7.69, 0.053], [10.361, 1.242, 2.059], [9.048, 1.929, 4.303], [1.612, 4.38, 2.492], [8.008, 3.425, 7.052], [10.793, 0.642, 5.956], [4.198, 8.033, 8.373], [5.309, 10.298, 10.089], [2.494, 3.575, 9.506], [5.67, 3.651, 5.623], [0.93, 1.268, 10.33], [7.591, 1.061, 6.39], [1.096, 10.459, 3.495], [0.484, 3.335, 0.553], [9.286, 6.639, 8.557], [3.872, 1.512, 10.019], [2.722, 5.601, 4.116], [7.622, 4.572, 9.621], [5.279, 5.539, 3.202], [0.122, 7.621, 4.991], [9.579, 8.557, 2.037], [9.768, 9.95, 3.977], [7.277, 9.911, 4.821], [9.695, 2.001, 9.009], [2.118, 8.025, 3.595]], "Ta": [[8.008, 2.913, 8.828], [2.313, 9.08, 8.319], [4.415, 2.12, 5.239], [1.702, 3.978, 4.605], [2.018, 7.147, 5.268], [5.884, 8.608, 9.506], [10.836, 0.801, 7.812], [2.44, 2.323, 10.955], [0.189, 5.184, 1.398], [4.81, 6.513, 7.324], [4.922, 0.631, 8.749], [3.581, 4.726, 2.432], [0.15, 8.596, 3.294], [8.982, 9.299, 0.301], [7.935, 9.032, 3.293], [10.651, 0.899, 4.015], [7.507, 2.537, 5.241], [10.268, 1.769, 0.281], [8.095, 4.784, 0.535], [2.664, 8.183, 1.036], [9.41, 5.604, 4.149], [5.932, 6.694, 1.579], [10.858, 6.627, 9.538], [7.756, 10.179, 6.721], [1.889, 4.067, 7.822]], "Ti": [[2.798, 10.978, 2.849], [8.125, 6.716, 7.174]]}}, "structure_relaxed_by_dft": {"cubic_cell_side_angstrom": 10.97, "positions_angstrom": {"Ga": [[6.157, 5.162, 4.719]], "O": [[3.722, 6.513, 1.547], [2.685, 8.796, 10.285], [1.225, 6.329, 0.328], [7.697, 6.746, 0.865], [2.796, 3.14, 6.018], [9.199, 10.628, 7.838], [0.479, 4.973, 8.59], [3.588, 9.549, 1.91], [3.672, 3.262, 3.689], [3.727, 5.083, 7.83], [0.902, 2.416, 7.569], [9.161, 5.8, 5.99], [4.79, 1.449, 6.949], [10.811, 4.373, 4.499], [9.275, 4.655, 2.129], [7.661, 8.837, 9.948], [6.216, 9.975, 7.806], [7.604, 9.934, 1.65], [6.114, 1.685, 4.308], [0.905, 10.334, 8.326], [1.253, 7.475, 8.565], [8.426, 7.229, 3.855], [9.527, 10.95, 10.791], [3.979, 6.992, 5.771], [1.542, 5.342, 6.146], [3.497, 3.692, 0.899], [0.988, 8.765, 1.497], [8.627, 2.873, 0.125], [6.266, 4.76, 1.115], [8.351, 8.348, 6.625], [10.284, 8.218, 10.45], [3.504, 10.565, 8.148], [6.593, 1.772, 9.036], [2.223, 8.637, 6.438], [7.809, 4.39, 4.249], [1.07, 2.128, 4.095], [6.227, 8.023, 2.84], [3.666, 0.574, 4.32], [2.572, 1.214, 1.612], [9.882, 5.422, 10.843], [6.431, 6.187, 6.175], [10.834, 6.474, 2.8], [6.464, 7.014, 8.402], [5.269, 7.701, 0.057], [10.35, 1.233, 2.04], [9.046, 1.962, 4.288], [1.599, 4.334, 2.495], [7.988, 3.445, 7.044], [10.744, 0.635, 5.938], [4.199, 8.018, 8.332], [5.342, 10.299, 10.122], [2.463, 3.533, 9.474], [5.653, 3.65, 5.63], [0.926, 1.229, 10.3], [7.62, 1.066, 6.394], [1.09, 10.433, 3.505], [0.477, 3.324, 0.53], [9.281, 6.649, 8.552], [3.892, 1.53, 10.028], [2.7, 5.588, 4.066], [7.572, 4.607, 9.6], [5.264, 5.544, 3.205], [0.14, 7.644, 4.988], [9.544, 8.548, 2.044], [9.727, 9.959, 3.96], [7.243, 9.912, 4.819], [9.689, 2.003, 8.994], [2.138, 8.008, 3.561]], "Ta": [[8.003, 2.935, 8.832], [2.333, 9.062, 8.283], [4.405, 2.098, 5.235], [1.682, 3.947, 4.584], [2.043, 7.136, 5.24], [5.859, 8.606, 9.476], [10.805, 0.787, 7.793], [2.431, 2.311, 10.949], [0.184, 5.151, 1.402], [4.816, 6.472, 7.321], [4.945, 0.639, 8.762], [3.583, 4.712, 2.442], [0.146, 8.59, 3.283], [8.948, 9.265, 0.289], [7.893, 9.032, 3.284], [10.619, 0.891, 3.992], [7.506, 2.545, 5.244], [10.245, 1.75, 0.248], [8.06, 4.793, 0.526], [2.662, 8.159, 1.028], [9.384, 5.604, 4.141], [5.898, 6.712, 1.581], [10.864, 6.612, 9.526], [7.736, 10.16, 6.722], [1.885, 4.05, 7.793]], "Ti": [[2.802, 10.927, 2.853], [8.113, 6.703, 7.183]]}}, "run_times": ["melt and quench on the learned potential PET-MAD-S 1.6 (with VASP's single points, to correct its pressure), 6 runs (96 to 102 atoms): 6,695 to 10,272 s each on 4 vCPUs (AMD EPYC).", "r²SCAN+rVV10 relaxation in VASP, 6 runs (96 to 102 atoms): 928 to 8,826 s each on 16 vCPUs (AMD EPYC).", "r²SCAN response to a field in VASP, 4 runs (102 atoms): 2,406 to 5,159 s each on 16 vCPUs (AMD EPYC).", "r²SCAN+rVV10 force constants in VASP, 4 runs (102 atoms): 1,341 to 2,091 s each on 16 vCPUs (AMD EPYC, Intel Xeon).", "r²SCAN+rVV10 elastic constants in VASP, 5 runs (96 to 102 atoms): 1,545 to 3,470 s each on 16 vCPUs (AMD EPYC, Intel Xeon).", "HSE06 levels in VASP, 4 runs (102 atoms): 225 to 790 s each on 16 vCPUs (AMD EPYC, Intel Xeon).", "r²SCAN optical spectrum in VASP, 4 runs (102 atoms): 664 to 1,848 s each on 16 vCPUs (AMD EPYC).", "r²SCAN+rVV10 elastic constants in VASP, with no result: 2,531 s on 16 vCPUs (AMD EPYC).", "r²SCAN response to a field in VASP (again, by damped steps, as the Born charges had missed their sum rule) (102 atoms): 4,313 s on 16 vCPUs (AMD EPYC)."]}